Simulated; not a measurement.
{"formula": "K2CuF4", "space_group": "I4/mmm", "property": "band gap", "method": {"name": "HSE06, without phonons or spin–orbit coupling", "program": "dft", "known_error": "In our tests on 44 magnetic insulators of 3d metals, HSE06 missed the measured gap, mostly an edge of absorption, by 0.7 eV on average, and was usually too wide."}, "notes": ["The least direct gap is taken within one spin.", "Excitations within a partly filled d shell can absorb light far below this gap.", "Coordinates of k are in the reciprocal axes of the conventional cell.", "The remaining notes are on the crystal's structure and ground state.", "A measured crystal that otherwise matches it is reported with a distortion to a lower symmetry, which the calculated one lacks.", "A real form can lie above another if it is made at high pressure or temperature. DFT can also misrank two forms, as r²SCAN puts rutile above anatase, and hcp Co above bcc.", "Without a U, r²SCAN can turn an insulating oxide or halide with moments into a metal.", "r²SCAN can give a metal moments that are too large, or that the real one lacks, and can choose the wrong order."], "caution": "The crystal's structure or ground state is in some doubt; see the notes after the results.", "values": {"band_gap_eV": 2.82, "gap_type": "indirect", "valence_top_at": "zone-boundary point k = (0.5, 0.5, 0.5)", "conduction_bottom_at": "zone-boundary point k = (0, 0, 1)", "least_direct_gap_eV": 3.79, "least_direct_gap_at": "zone-boundary point k = (0.5, 0.5, 0)", "sizes_of_the_largest_moments_within_atomic_spheres_μB": {"Cu": 0.83}}, "structure": {"cell": {"a": 4.106, "c": 12.661}, "sites": [["K", "4e", 0, 0, 0.3587], ["Cu", "2a", 0, 0, 0], ["F", "4c", 0, 0.5, 0], ["F", "4e", 0, 0, 0.152]], "relaxed_in": "r²SCAN", "starting_structure": "a calculated one from the Materials Project"}, "ground_state": {"method": "r²SCAN", "program": "dft", "energy_above_hull_meV_per_atom": 16, "band_gap_eV": 0.0, "magnetic_order": "ferromagnetic", "kind_of_order_is_decided_in_this_method": false}, "notes_on_the_results": {"notes": ["Both edges belong to the minority spin.", "The structure was relaxed as a metal's, since r²SCAN leaves it no gap.", "The remaining notes are on the crystal's structure and ground state.", "The crystal lies 16 meV per atom above another structure of this formula, a measured one (COD 1535261) in space group Cmce.", "The magnetic order is undecided, since the lowest states are too close to rank with confidence.", "The Cu ions lie on a symmetry axis and, by a rough count from the net moment, may have their d level partly filled, and no run started from a Jahn–Teller distortion that alternates from ion to ion. So r²SCAN could have missed a gap that needs such a distortion, or an order of the orbitals or charges."]}, "run_times": {"this_property": ["HSE06 single point with band energies (7 atoms, 147 k-points, bands at 3 k-points, spin-polarised): 25 s on 16 vCPUs (AMD EPYC)."]}}